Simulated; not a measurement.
{"material": "amorphous Hf₆₇Y₁₉Zr₁₄ oxynitride with 47% N", "nominal_atomic_percent": {"Hf": 26.35, "N": 28.51, "O": 32.15, "Y": 7.47, "Zr": 5.51}, "how_its_cells_were_made": "The learned potential PET-MAD-S 1.6 cooled 6 melts of about 101 atoms (starting temperature 4400 to 4500 K) at 97 to 300 K/ps, with its pressure corrected to DFT's, to 45% of their starting temperature, and then to 300 K in a few ps. VASP, in r²SCAN+rVV10 without spin, then relaxed each glass's atoms and volume at 0 K. Springs kept the hot anions from pairing. So fast a quench leaves more disorder than a real glass has, and the composition may really crystallise or unmix.", "cell": "Number 1 of 6. One cell's values scatter about the glass's.", "atoms_in_the_cell": {"Hf": 26, "N": 28, "O": 32, "Y": 8, "Zr": 5}, "structure": {"method": "A learned potential's quench, last relaxed in r²SCAN+rVV10 by our DFT code.", "cubic_cell_side_angstrom": 11.016, "positions_angstrom": {"Hf": [[3.38, 8.48, 5.01], [5.77, 10.58, 5.19], [1.72, 9.11, 10.86], [2.51, 3.42, 10.23], [5.62, 2.86, 10.26], [8.34, 10.22, 2.78], [3.82, 5.28, 4.89], [8.79, 6.92, 5.47], [7.54, 10.53, 10.51], [8.05, 5.59, 10.27], [3.02, 0.83, 5.47], [5.57, 7.0, 7.22], [0.89, 6.6, 5.2], [0.07, 8.62, 2.62], [1.25, 0.44, 8.44], [5.64, 7.66, 10.37], [4.07, 9.82, 7.91], [10.79, 3.66, 1.12], [2.55, 6.4, 8.19], [7.97, 2.23, 1.44], [0.33, 6.24, 10.73], [8.69, 6.6, 2.16], [7.14, 4.42, 7.32], [4.38, 10.93, 10.86], [10.82, 0.68, 0.31], [10.44, 1.32, 3.51]], "N": [[8.92, 5.11, 6.29], [9.73, 5.5, 0.86], [3.37, 9.61, 1.09], [10.66, 10.74, 7.29], [5.69, 10.09, 9.11], [10.04, 10.2, 3.91], [0.74, 1.94, 1.93], [3.27, 2.9, 5.05], [1.68, 5.06, 4.12], [3.03, 4.46, 8.65], [3.95, 10.44, 4.01], [1.04, 7.51, 1.16], [1.24, 7.53, 9.36], [7.13, 6.68, 0.79], [4.69, 0.61, 6.62], [4.23, 7.14, 3.77], [8.84, 0.21, 0.96], [1.49, 8.43, 4.13], [10.08, 2.53, 5.02], [2.82, 10.4, 9.47], [5.22, 8.95, 6.28], [6.08, 9.47, 0.49], [0.74, 10.22, 1.45], [5.37, 5.13, 6.37], [4.2, 7.63, 8.66], [6.63, 6.26, 8.91], [2.88, 6.82, 6.16], [10.48, 7.92, 6.27]], "O": [[6.34, 1.25, 0.18], [6.72, 9.49, 3.63], [1.12, 1.73, 10.02], [10.2, 6.92, 3.76], [7.62, 10.82, 6.06], [7.41, 2.87, 6.0], [8.47, 4.08, 8.87], [7.14, 3.87, 0.22], [3.56, 1.28, 1.43], [8.29, 8.98, 9.36], [4.12, 4.68, 2.95], [4.31, 3.91, 0.32], [0.13, 10.2, 9.9], [9.75, 6.43, 9.35], [8.0, 0.46, 8.7], [6.06, 3.07, 8.37], [4.44, 6.91, 0.78], [2.29, 10.02, 6.55], [3.93, 1.91, 9.67], [8.21, 1.18, 3.29], [0.77, 5.35, 6.93], [0.48, 4.36, 9.94], [1.28, 0.6, 4.31], [6.9, 3.38, 2.83], [2.11, 1.74, 7.15], [7.52, 7.81, 6.74], [10.69, 2.77, 7.67], [9.12, 8.53, 1.89], [9.46, 3.27, 2.58], [1.75, 4.57, 1.01], [9.61, 2.48, 0.1], [7.82, 5.79, 3.81]], "Y": [[9.04, 1.4, 6.97], [5.12, 8.7, 2.32], [1.01, 3.33, 5.85], [4.19, 2.88, 7.31], [2.75, 3.1, 2.71], [10.3, 8.54, 8.5], [2.69, 6.39, 2.19], [5.81, 5.01, 1.73]], "Zr": [[8.33, 3.67, 4.41], [0.23, 9.78, 5.6], [7.22, 9.77, 7.73], [10.29, 4.6, 8.14], [2.48, 10.93, 2.42]]}}, "density": {"method": "The volume that VASP's r²SCAN+rVV10 gave after the learned potential's quench.", "known_error": "It was 4% from the measured density (root mean square) in 45 oxide glasses and dense films.", "g_per_cm3": 8.34}, "thermal_conductivity": {"method": "Calculated by the harmonic theory of Allen and Feldman, in r²SCAN+rVV10 without spin, by our plane-wave PAW DFT code. That relaxed the cell's atoms again at its volume, to 0.003 eV/Å, and found its force constants by perturbation theory, at 500 eV and Γ. They were interpolated to 4×4×4 wavevectors, with the long-ranged forces of the Born charges. A mode's diffusivity sums its couplings to the others by the heat flux, and we gave that sum's delta function a Gaussian's standard deviation of 1.1 meV, which is four spacings of the lower half of the modes. The modes have Bose–Einstein statistics, and the structure is frozen at every temperature. Anharmonicity, the long free paths of sound waves, any electrons' heat and a film's interfaces are left out.", "known_error": "It usually reads low, and it failed its check on films. For about 55 bulk oxide glasses at room temperature, it gave a median 0.8 of the measured value, and 0.65 to 1.1 for eight in ten. About a quarter of those were measured as diffusivities, which we multiplied by our own heat capacities. For 19 oxide and nitride films the median was 0.8 too, but that range was 0.5 to 1.6, and it predicted the changes between one laboratory's films no better than assuming none. In–Zn and In–Ga–Zn oxides read 0.45 to 0.75, and no oxide of Hf or Zr could be checked. Other temperatures are nearly unchecked, and the cold values can be much lower still, as Si₃N₄'s was at 100 K.", "at_300_k_w_per_m_k": 0.77, "along_x_y_and_z_at_300_k_w_per_m_k": [0.758, 0.747, 0.806], "by_temperature_w_per_m_k": {"100 K": 0.394, "150 K": 0.534, "200 K": 0.639, "250 K": 0.716, "300 K": 0.77, "400 K": 0.838, "500 K": 0.876, "600 K": 0.898}}, "dielectric_response": {"method": "Perturbation theory in r²SCAN+rVV10 by our DFT code, on a shifted 2×2×2 mesh, with the ions' part from the harmonic modes at Γ. One soft mode can dominate that part in a cell.", "known_error": "These weren't themselves checked against measurements. In 356 oxide cells both constants were a median 2% above those of a method in VASP, whose static constant erred by about 25% against measured oxides. That one was 1.6 to 1.8 times too high for five of nine films with much La or Zr, and only 0.4 to 0.6 of the four highest measured constants, those of Nb₂O₅, SrTa₂O₆, LaLuO₃ and a bismuth borate.", "electronic_dielectric_constant": 5.74, "static_dielectric_constant": 25.4, "mean_born_charges_e": {"Hf": 4.67, "N": -3.29, "O": -2.66, "Y": 3.92, "Zr": 4.86}}, "notes_on_the_results": {"remarks": ["1 of the 6 melts showed Bragg peaks at first, and ended amorphous only when cooled again, faster."]}, "run_times": ["r²SCAN+rVV10 relaxation, perturbation theory with a field and Allen–Feldman sums in our DFT code (99 atoms): 915 s on 16 vCPUs (AMD EPYC)."]}